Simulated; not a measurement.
{"material": "amorphous SiO₂/largely crystalline HfO₂ with an oxide layer of 50% Ba and 50% V", "family": "dipole layers between amorphous silica and largely crystalline hafnia", "design": {"dopant": "Ba", "codopant": "V", "share": 50}, "added_cations_1e14_per_cm2": {"Ba": 3.63, "V": 3.63}, "method": "Learned potentials made this structure. NEP89 quenched the two films, and PET-MAD relaxed them, and then, with every mass set to 25 u, melted the middle of the stack at 5000 K, held it at 3200 K for 4.5 ps, cooled it to 1400 K in 9 ps and then to 100 K, and relaxed it. r²SCAN at 500 eV (PAW, Γ point, dipole correction) then relaxed it for up to 12 steps, towards 0.12 eV/Å. Atoms tagged 0 stayed where the potentials put them, and those tagged 2 moved as one body. The undoped stacks' and crystalline oxides' values were calculated beforehand in the DFT code, with the same PAW files. A threshold shift is the vacuum step of a blank, which is the same stack with a layer of HfO₂, less this stack's.", "check_against_measurements": "This method missed its check: for six elements, differences between mean shifts were 0.32 V off, where 0.25 was allowed and predicting no change gives 0.44. That supports a large change's direction, and not its size. The other quantities are unchecked. No measured shift was compared for Ba. No measured shift was compared for V.", "limits": "There is no silicon channel, gate metal or fixed charge, and the layer was put at the interface by hand. The potentials have no explicit long-range electrostatics. PET-MAD's energies favour large dipoles more than r²SCAN's do, so it probably exaggerates differences between layers. The slab's free faces can set its gap. The melt's height is fixed by an assumed volume for each oxide, which the added thickness mostly repeats.", "note": "This is one small glass. Its step scatters from glass to glass by 0.6 to 1.2 V, depending on the layer, so only the mean of many is a prediction. A state's shares are as the DFT code divides it among the atoms, and another division would give other shares.", "zero_of_the_shifts": "The blank only adds HfO₂ to HfO₂, which should shift nothing, yet its vacuum step lies 0.26 ± 0.05 V from that of the stack with no layer, for an unknown cause. So the zero of these shifts is unsure by about that much, and those from the blank were mostly more negative than the measured ones.", "threshold_shift_of_all_cells_V": {"mean": -0.621, "standard_error": 0.083, "cells": 127, "mean_from_the_stack_with_no_layer": -0.362}, "r2SCAN": {"vacuum_step_hafnia_less_silica_eV": -0.359, "slab_gap_eV": 2.612, "highest_filled_state_shares": {"O": 0.95, "Si": 0.0, "Hf": 0.05, "V": 0.0, "Ba": 0.0}, "lowest_empty_state_shares": {"O": 0.23, "Si": 0.01, "Hf": 0.01, "V": 0.74, "Ba": 0.0}, "threshold_shift_V": -1.547, "largest_force_left_eV_per_angstrom": 0.413, "dopants": {"Ba": {"effective_coordination_number": 5.54, "oxygen_bond_angstrom": 2.691, "share_of_its_oxygens_on_Si": 0.5, "share_of_its_oxygens_on_Hf": 0.35}, "V": {"effective_coordination_number": 3.64, "oxygen_bond_angstrom": 1.722, "share_of_its_oxygens_on_Si": 0.27, "share_of_its_oxygens_on_Hf": 0.47}}, "Si_O_Si_bridges": 44, "oxygens_on_one_Si": 8, "O_O_bonds": 0}, "structure_from_the_learned_potentials": {"cell_angstrom": [10.5, 10.5, 30.0], "elements": "O O O O O Si O Si O O O O Si O Si O Si O Si O O O O Si O Si Si Si O Si O O O Si O Si Si O Si Si O O Si O O Si O Si O O O O O O O Si Si O O O O Si O O O O O O Si O O Si O Hf O O O O Hf Hf O O Hf O O Hf O O Hf O Hf O O O O O Hf O Hf O O O O O O O Hf O O O Hf Hf Hf O O Hf O Hf Hf O O O Hf Hf Hf O O O O O O Hf Hf Hf O O Hf O O O O O O Hf O V V O O Ba O O V Ba O O O Ba O O O Ba O V O O", "tags": "0001011101010110011000000001011011100000001011011100110001011111101111011222212112112211212122221211222212212112211212122211112221121112111112121111111111111111111111", "positions_angstrom": [[1.98, 3.914, 8.003], [7.871, 2.614, 8.121], [5.545, 5.747, 6.625], [4.537, 7.566, 9.886], [4.013, 0.08, 6.045], [1.506, 1.766, 12.02], [3.782, 4.975, 10.892], [0.239, 4.536, 11.621], [9.98, 6.447, 5.243], [1.447, 0.88, 13.374], [4.756, 4.007, 8.392], [5.151, 0.596, 11.932], [0.583, 4.335, 8.732], [6.462, 9.257, 10.41], [3.688, 8.212, 11.109], [0.914, 9.46, 8.982], [7.845, 2.907, 6.506], [0.366, 2.928, 11.929], [2.076, 10.456, 9.581], [8.814, 4.104, 5.984], [8.344, 1.584, 5.67], [6.611, 7.559, 8.302], [1.002, 4.284, 5.589], [5.262, 9.753, 6.661], [1.362, 9.98, 6.468], [8.335, 0.04, 6.193], [10.143, 5.045, 6.083], [0.624, 10.45, 14.458], [5.351, 8.254, 6.037], [6.395, 3.309, 14.109], [10.268, 9.425, 13.61], [2.798, 0.661, 8.296], [1.403, 5.16, 12.538], [5.96, 9.698, 11.944], [3.01, 2.324, 11.967], [9.176, 7.733, 5.881], [5.084, 4.227, 6.823], [10.095, 8.07, 7.178], [2.203, 3.553, 6.415], [0.196, 9.522, 7.534], [6.27, 3.27, 6.255], [4.989, 9.603, 8.248], [4.607, 2.096, 12.011], [9.394, 0.018, 7.448], [8.966, 0.774, 9.889], [5.031, 4.284, 10.049], [2.123, 1.965, 6.11], [2.96, 5.62, 12.208], [7.249, 9.602, 12.818], [6.484, 5.006, 10.537], [6.756, 10.362, 6.532], [8.835, 9.25, 5.264], [2.637, 7.196, 11.733], [6.971, 10.475, 19.065], [10.26, 2.956, 8.905], [2.582, 0.539, 6.697], [6.294, 7.138, 6.754], [3.035, 9.554, 10.499], [7.734, 7.048, 6.074], [4.725, 8.639, 12.305], [8.204, 3.064, 10.639], [7.73, 4.345, 11.433], [9.192, 5.124, 11.738], [3.705, 5.613, 13.6], [1.314, 0.895, 10.652], [10.331, 5.324, 7.686], [5.194, 2.802, 10.689], [0.759, 5.016, 10.154], [8.847, 2.248, 9.387], [7.221, 4.051, 12.948], [3.7, 4.014, 6.006], [5.674, 8.505, 9.215], [6.973, 2.491, 19.282], [1.791, 7.38, 23.229], [5.289, 0.697, 24.757], [0.041, 1.011, 22.931], [5.288, 3.504, 24.695], [1.748, 4.939, 20.86], [8.792, 2.13, 23.224], [5.295, 1.156, 19.432], [5.314, 10.186, 20.9], [1.789, 0.698, 24.752], [3.486, 3.823, 20.609], [3.626, 10.451, 19.044], [5.292, 8.758, 24.703], [5.292, 7.381, 23.234], [3.407, 5.121, 18.941], [1.778, 10.191, 20.808], [3.542, 10.046, 24.328], [1.79, 7.629, 21.064], [0.043, 10.048, 24.327], [8.819, 4.938, 20.903], [3.54, 1.012, 22.937], [8.791, 5.945, 24.754], [5.286, 5.944, 24.757], [7.045, 8.789, 22.752], [1.949, 1.116, 19.271], [0.041, 6.264, 22.935], [8.57, 1.26, 19.383], [5.35, 7.666, 21.075], [1.789, 5.944, 24.75], [3.54, 6.264, 22.934], [1.787, 3.505, 24.69], [7.04, 6.265, 22.942], [7.056, 5.205, 19.118], [3.534, 3.534, 22.74], [0.038, 4.794, 24.319], [3.58, 7.635, 19.23], [0.04, 8.785, 22.749], [10.486, 7.615, 19.185], [0.042, 3.768, 20.558], [3.537, 4.794, 24.321], [5.29, 2.13, 23.228], [8.822, 2.419, 21.067], [9.882, 8.492, 16.712], [7.042, 10.047, 24.333], [5.222, 2.412, 21.097], [1.79, 2.129, 23.221], [7.05, 9.023, 20.582], [1.794, 8.756, 24.698], [8.79, 3.506, 24.693], [0.036, 3.535, 22.736], [1.779, 6.41, 19.36], [5.292, 6.411, 19.345], [0.127, 8.99, 20.627], [8.768, 7.636, 21.088], [7.039, 3.538, 22.742], [7.041, 1.015, 22.943], [8.792, 8.757, 24.706], [0.017, 5.138, 19.018], [0.756, 10.009, 18.477], [7.039, 4.795, 24.326], [6.994, 3.892, 20.678], [3.589, 9.06, 20.627], [7.045, 7.669, 19.116], [8.796, 0.698, 24.754], [8.77, 6.35, 19.44], [1.765, 2.394, 20.96], [5.204, 4.962, 20.813], [6.072, 7.03, 14.852], [10.454, 2.181, 18.997], [3.55, 8.788, 22.747], [1.59, 9.608, 15.567], [8.792, 7.384, 23.234], [1.724, 1.763, 17.22], [0.894, 8.845, 17.112], [7.049, 1.248, 16.387], [10.326, 0.989, 15.431], [7.206, 2.096, 14.834], [3.586, 7.69, 14.935], [5.14, 6.175, 17.217], [0.012, 3.537, 16.351], [6.378, 5.906, 16.043], [8.237, 8.393, 14.82], [3.59, 2.467, 19.079], [7.911, 6.185, 16.562], [5.622, 1.701, 17.2], [3.622, 3.636, 16.721], [6.863, 10.184, 16.049], [5.975, 4.27, 15.346], [8.97, 10.152, 20.56], [9.315, 9.367, 11.154], [5.042, 2.715, 13.45], [0.039, 2.047, 16.874], [8.623, 1.506, 17.303], [1.813, 7.403, 17.264]]}, "structure_after_r2SCAN": {"cell_angstrom": [10.5, 10.5, 30.0], "elements": "O O O O O Si O Si O O O O Si O Si O Si O Si O O O O Si O Si Si Si O Si O O O Si O Si Si O Si Si O O Si O O Si O Si O O O O O O O Si Si O O O O Si O O O O O O Si O O Si O Hf O O O O Hf Hf O O Hf O O Hf O O Hf O Hf O O O O O Hf O Hf O O O O O O O Hf O O O Hf Hf Hf O O Hf O Hf Hf O O O Hf Hf Hf O O O O O O Hf Hf Hf O O Hf O O O O O O Hf O V V O O Ba O O V Ba O O O Ba O O O Ba O V O O", "tags": "0001011101010110011000000001011011100000001011011100110001011111101111011222212112112211212122221211222212212112211212122211112221121112111112121111111111111111111111", "positions_angstrom": [[1.98, 3.914, 8.003], [7.871, 2.614, 8.121], [5.545, 5.747, 6.625], [4.51, 7.567, 9.871], [4.013, 0.08, 6.045], [1.536, 1.768, 11.89], [3.823, 4.962, 10.947], [0.244, 4.53, 11.629], [9.98, 6.447, 5.243], [1.61, 0.769, 13.14], [4.756, 4.007, 8.392], [5.222, 0.594, 11.978], [0.583, 4.335, 8.732], [6.428, 9.272, 10.378], [3.674, 8.222, 11.104], [0.914, 9.46, 8.982], [7.845, 2.907, 6.506], [0.394, 2.928, 11.898], [2.073, 10.462, 9.568], [8.814, 4.104, 5.984], [8.344, 1.584, 5.67], [6.611, 7.559, 8.302], [1.002, 4.284, 5.589], [5.262, 9.753, 6.661], [1.362, 9.98, 6.468], [8.335, 0.04, 6.193], [10.143, 5.045, 6.083], [0.577, 10.327, 14.017], [5.351, 8.254, 6.037], [6.451, 3.044, 14.045], [10.36, 9.283, 13.076], [2.798, 0.661, 8.296], [1.406, 5.158, 12.544], [5.994, 9.669, 11.944], [3.039, 2.337, 11.814], [9.176, 7.733, 5.881], [5.084, 4.227, 6.823], [10.095, 8.07, 7.178], [2.203, 3.553, 6.415], [0.196, 9.522, 7.534], [6.27, 3.27, 6.255], [4.989, 9.603, 8.248], [4.626, 2.083, 11.958], [9.394, 0.018, 7.448], [8.916, 0.764, 9.827], [5.051, 4.276, 10.064], [2.123, 1.965, 6.11], [2.969, 5.643, 12.246], [7.308, 9.428, 12.729], [6.506, 5.0, 10.564], [6.756, 10.362, 6.532], [8.835, 9.25, 5.264], [2.64, 7.184, 11.707], [6.724, 10.5, 18.128], [10.26, 2.956, 8.905], [2.582, 0.539, 6.697], [6.294, 7.138, 6.754], [3.017, 9.572, 10.508], [7.734, 7.048, 6.074], [4.725, 8.642, 12.284], [8.265, 3.082, 10.62], [7.743, 4.303, 11.45], [9.19, 5.129, 11.798], [3.64, 5.648, 13.675], [1.279, 0.962, 10.514], [10.331, 5.324, 7.686], [5.262, 2.775, 10.647], [0.721, 5.038, 10.152], [8.855, 2.251, 9.369], [7.272, 3.89, 12.933], [3.7, 4.014, 6.006], [5.652, 8.498, 9.207], [6.693, 2.515, 18.405], [1.504, 7.474, 22.401], [5.001, 0.79, 23.929], [-0.247, 1.104, 22.102], [5.0, 3.598, 23.867], [1.48, 4.995, 20.056], [8.504, 2.223, 22.396], [4.99, 1.201, 18.568], [5.06, 10.252, 20.017], [1.501, 0.791, 23.924], [3.218, 3.874, 19.79], [3.291, 10.51, 18.226], [5.005, 8.851, 23.875], [5.004, 7.475, 22.406], [3.159, 5.212, 18.151], [1.501, 10.289, 20.045], [3.254, 10.139, 23.5], [1.485, 7.714, 20.217], [-0.245, 10.141, 23.498], [8.494, 4.998, 19.984], [3.253, 1.105, 22.109], [8.504, 6.038, 23.926], [4.999, 6.037, 23.929], [6.757, 8.883, 21.924], [1.654, 1.218, 18.471], [-0.247, 6.357, 22.107], [8.312, 1.315, 18.626], [5.041, 7.756, 20.279], [1.502, 6.037, 23.922], [3.253, 6.358, 22.106], [1.5, 3.598, 23.862], [6.753, 6.358, 22.114], [6.686, 5.222, 18.245], [3.247, 3.627, 21.912], [-0.249, 4.887, 23.491], [3.313, 7.748, 18.378], [-0.247, 8.878, 21.921], [10.213, 7.766, 18.277], [-0.253, 3.861, 19.746], [3.249, 4.888, 23.493], [5.002, 2.223, 22.4], [8.503, 2.52, 20.274], [9.56, 8.682, 15.92], [6.755, 10.141, 23.505], [4.948, 2.48, 20.254], [1.502, 2.222, 22.393], [6.791, 9.079, 19.758], [1.506, 8.849, 23.87], [8.502, 3.599, 23.865], [-0.252, 3.629, 21.908], [1.506, 6.444, 18.556], [4.974, 6.47, 18.633], [-0.157, 9.09, 19.816], [8.518, 7.712, 20.223], [6.751, 3.632, 21.914], [6.753, 1.108, 22.115], [8.505, 8.85, 23.878], [-0.225, 5.243, 18.219], [0.371, 10.117, 17.812], [6.751, 4.888, 23.498], [6.695, 3.915, 19.83], [3.29, 9.153, 19.809], [6.728, 7.713, 18.336], [8.508, 0.792, 23.926], [8.468, 6.402, 18.519], [1.497, 2.476, 20.142], [4.925, 5.022, 20.062], [6.337, 6.443, 14.362], [10.14, 2.295, 18.24], [3.262, 8.881, 21.919], [1.44, 9.581, 15.22], [8.504, 7.477, 22.406], [1.371, 1.898, 16.45], [0.507, 8.756, 16.607], [6.765, 0.625, 15.935], [10.098, 0.943, 14.673], [7.045, 1.599, 14.423], [3.847, 8.015, 14.988], [5.003, 6.288, 16.515], [-0.556, 3.484, 15.516], [6.486, 5.697, 15.807], [8.572, 7.559, 14.005], [3.324, 2.538, 18.235], [8.039, 6.233, 16.329], [5.233, 1.254, 16.4], [3.308, 3.75, 15.772], [6.58, 9.596, 15.444], [6.215, 3.952, 15.37], [8.642, 10.227, 19.815], [9.226, 9.264, 10.872], [4.965, 2.789, 13.387], [-0.343, 2.024, 16.086], [8.454, 1.219, 16.593], [1.45, 7.279, 16.524]]}, "run_times": ["melt and quench of 2 cells with the learned potential PET-MAD, 64 runs (166 atoms): 2,913 to 5,235 s each on 4 vCPUs (AMD EPYC, Intel Xeon).", "r²SCAN relaxation, 128 runs (166 atoms): 122 to 1,188 s each on 16 vCPUs (AMD EPYC, Intel Xeon).", "HSE06 single point, 4 runs (166 atoms): 581 to 1,053 s each on 16 vCPUs (AMD EPYC)."]}